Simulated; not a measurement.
{"formula": "La4AuSn8", "space_group": "Pmm2", "property": "relaxed structure and formation energy", "method": {"name": "r²SCAN", "program": "dft", "known_error": "On alloys and other crystals with few anions or none in our tests, it missed measured formation enthalpies by 0.05 eV per atom and volumes by 1.5% on average. Its competing phases and elements may have used any of our builds. Put on one zero, their energies agreed within 0.13 meV per atom in nine of ten, but about one magnetic run in fifty ended in another state."}, "notes": ["A learned potential took the relaxation's first steps, and DFT finished it. No distortion of lower symmetry was looked for, except any that an order of spins or orbitals brings, so the crystal may be unstable against one.", "The values with spin–orbit coupling rest on a further run, with no atom moved. All the others leave it out.", "The hull is built from a list of measured and predicted phases of these elements, in the same method. Most of those were relaxed by a learned potential and then loosely by DFT, which in a few left the potential's cell as it was.", "In our tests the cohesive energies of 22 transition metals missed by 0.4 eV per atom on average, and a compound carries its elements' errors in proportion.", "The states at the Fermi level are averaged over about 0.1 eV.", "A label such as La1 counts that element's sites, in the structure's order.", "The formation energy is relative to double hcp La, fcc Au and grey Sn.", "Our list of phases has no other structure of this formula, so none was compared.", "r²SCAN puts grey tin, the reference for Sn, about 0.1 eV per atom too far below white tin, the metal (against the real difference in Mehl et al., arXiv:2010.07168). So a metal's formation energy can be about 0.1 eV too high for each Sn atom, as our fit to measured intermetallics also finds, with a wide scatter. That changes its energy above the hull only where elemental Sn is a competing phase."], "values": {"formation_energy_eV_per_atom": -0.709, "energy_above_hull_meV_per_atom": 24, "cohesive_energy_eV_per_atom": 4.19, "band_gap_eV": 0.0, "states_at_fermi_level_per_eV_per_atom": 0.34, "unenhanced_sommerfeld_coefficient_mJ_per_K2_per_mol_of_atoms": 0.81, "density_g_per_cm3": 7.48, "volume_Å3_per_atom": 29.06, "magnetic_order": "none", "formation_energy_with_spin_orbit_eV_per_atom": -0.715, "band_gap_with_spin_orbit_eV": 0.0, "states_at_fermi_level_with_spin_orbit_per_eV_per_atom": 0.33, "dimensions_of_bonding": 3, "is_polar": true, "nearest_neighbours_Å": {"Au–Sn": 2.67, "Sn–Sn": 2.88, "La–Sn": 3.29}, "neighbours": {"La1 and La3": "10 Sn at 3.32 to 3.68 Å", "La2": "10 Sn at 3.29 to 3.49 Å", "La4": "10 Sn at 3.45 to 3.88 Å and 4 Au at 3.46 Å", "Au": "5 Sn (1 at 2.67, 2 at 2.80 and 2 at 2.83 Å) and 4 La at 3.46 Å", "Sn1 and Sn8": "4 Sn at 3.19 Å and 4 La at 3.41 to 3.49 Å", "Sn2": "1 Au at 2.67 Å, 2 Sn at 2.88 Å and 6 La (4 at 3.45 and 2 at 3.49 Å)", "Sn3 and Sn7": "2 Sn at 2.91 Å (100° apart) and 6 La at 3.32 to 3.68 Å", "Sn4 and Sn6": "2 Au at 2.80 to 2.83 Å (106 to 107° apart), 4 Sn at 3.18 Å and 4 La at 3.42 to 3.79 Å", "Sn5": "2 Sn at 2.88 Å (102° apart) and 6 La (4 at 3.29 and 2 at 3.88 Å)"}, "lowest_mixture_of_other_formulas": [{"formula": "La3Sn7", "space_group": "Cmmm", "share_of_atoms": 0.769, "formation_energy_eV_per_atom": -0.666, "structure_is_from": "the Materials Project"}, {"formula": "LaAuSn", "space_group": "P6_3mc", "share_of_atoms": 0.231, "formation_energy_eV_per_atom": -0.956, "structure_is_from": "the Materials Project"}], "energy_above_that_mixture_meV_per_atom": 24}, "structure": {"cell": {"a": 4.457, "b": 4.544, "c": 18.655}, "sites": [["La", "1a", 0, 0, 0], ["La", "1b", 0, 0.5, 0.4854], ["La", "1c", 0.5, 0, 0.2053], ["La", "1d", 0.5, 0.5, 0.6982], ["Au", "1a", 0, 0, 0.7703], ["Sn", "1a", 0, 0, 0.349], ["Sn", "1a", 0, 0, 0.6273], ["Sn", "1b", 0, 0.5, 0.1555], ["Sn", "1b", 0, 0.5, 0.8608], ["Sn", "1c", 0.5, 0, 0.5298], ["Sn", "1c", 0.5, 0, 0.8611], ["Sn", "1d", 0.5, 0.5, 0.0548], ["Sn", "1d", 0.5, 0.5, 0.342]], "relaxed_in": "r²SCAN", "before_relaxation": {"source": "a calculated one from the Alexandria database", "space_group": "Pmm2", "cell": {"a": 4.498, "b": 4.598, "c": 18.156}, "sites": [["La", "1a", 0, 0, 0], ["La", "1b", 0, 0.5, 0.4795], ["La", "1c", 0.5, 0, 0.1975], ["La", "1d", 0.5, 0.5, 0.6911], ["Au", "1a", 0, 0, 0.7658], ["Sn", "1a", 0, 0, 0.3412], ["Sn", "1a", 0, 0, 0.6182], ["Sn", "1b", 0, 0.5, 0.1573], ["Sn", "1b", 0, 0.5, 0.8588], ["Sn", "1c", 0.5, 0, 0.513], ["Sn", "1c", 0.5, 0, 0.8603], ["Sn", "1d", 0.5, 0.5, 0.0484], ["Sn", "1d", 0.5, 0.5, 0.3351]]}}, "notes_on_the_results": {"notes": ["No lower state came from starting with parallel spins."]}, "run_times": {"relaxation_and_ground_state": ["The learned potential PET-MAD, first guess at the structure, which DFT may not use (13 atoms): 11 s on 4 vCPUs (AMD EPYC).", "r²SCAN single point, 4 runs (13 atoms): from 36 s (80 k-points, light settings) to 69 s (80 k-points, spin-polarised, light settings) on 4 vCPUs (Intel Xeon), summing to 3.5 min.", "r²SCAN single point (13 atoms, 252 k-points): 35 s on 16 vCPUs (Intel Xeon).", "r²SCAN relaxation (13 atoms, 98 k-points, 6 steps): 36 s on 16 vCPUs (Intel Xeon).", "r²SCAN single point with band energies (13 atoms, 140 k-points, bands at 138 k-points): 47 s on 16 vCPUs (Intel Xeon).", "r²SCAN single point with density of states (13 atoms, 50 k-points, 400-point k-mesh for the density of states): 12 s on 16 vCPUs (AMD EPYC).", "r²SCAN+SOC single point with density of states (13 atoms, 50 k-points, 400-point k-mesh for the density of states): 81 s on 16 vCPUs (Intel Xeon).", "Together these used 71 vCPU-minutes."]}}